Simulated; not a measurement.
{"formula": "CeNiCl6", "space_group": "P-31m", "property": "band gap", "method": {"name": "HSE06, without phonons or spin–orbit coupling", "program": "dft", "known_error": "In our tests on 44 magnetic insulators of 3d metals, HSE06 missed the measured gap, mostly an edge of absorption, by 0.7 eV on average, and was usually too wide."}, "notes": ["Whether the gap is direct is judged in the zone of the magnetic cell, which is twice as large as the crystal's primitive cell and folds its bands.", "Excitations within a partly filled d shell can absorb light far below this gap.", "The remaining notes are on the crystal's structure and ground state.", "r²SCAN+U+rVV10 can choose the wrong magnetic order, or give one to a crystal that really has none."], "caution": "The crystal's structure or ground state is in some doubt; see the notes after the results.", "structure": {"cell": {"a": 6.222, "c": 6.393}, "sites": [["Ce", "1a", 0, 0, 0], ["Ni", "1b", 0, 0, 0.5], ["Cl", "6k", 0.3139, 0, 0.2755]], "relaxed_in": "r²SCAN+U+rVV10 (U = 2.4 eV on Ni)", "starting_structure": "a calculated one from the Alexandria database"}, "values": {"band_gap_eV": 2.86, "gap_type": "indirect, but nearly direct", "least_direct_gap_eV": 2.87, "sizes_of_the_largest_moments_within_atomic_spheres_μB": {"Ni": 1.68}}, "ground_state": {"method": "r²SCAN+U+rVV10", "program": "dft", "energy_above_hull_meV_per_atom": 94, "band_gap_eV": 1.53, "magnetic_order": "antiferromagnetic"}, "notes_on_the_results": {"notes": ["The remaining notes are on the crystal's structure and ground state.", "The crystal's relaxation moved far from the starting structure.", "The crystal's relaxation began in space group C2/m with 8 atoms in the primitive cell, and ended within 0.03 Å of the higher symmetry of space group P-31m."]}, "run_times": {"this_property": ["HSE06 single point with band energies (16 atoms, 24 k-points, bands at 2 k-points, spin-polarised): 10 min on 16 vCPUs (Intel Xeon)."]}}